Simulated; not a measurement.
{"formula": "Ca2Sb", "space_group": "I4/mmm", "property": "surface energy and work function", "of": {"face": "(1 0 3)", "terminations": ["Ca, with Ca at 0.09 Å and Sb at 1.47 Å beneath it as cut", "Ca, with Sb at 1.37 Å beneath it as cut"]}, "method": {"name": "r²SCAN+rVV10 on a slab", "program": "dft", "known_error": "In our r²SCAN tests, work functions were 0.2 eV too low on average and up to 0.7 (37 faces of 16 crystals), and five elements' mean surface energies within 21% of measurement; compounds' are untested."}, "notes": ["The surface stress is rough: in our test on one face of a metal, it went from 0.8 to 1.9 N/m with the mesh and the thickness.", "The cut parts a slightly buckled plane of atoms, and a face that ends in the whole plane can have very different values.", "The cut breaks 19.3 Ca–Ca (3.35 to 3.76 Å) and 15.4 Ca–Sb (3.27 to 3.42 Å) bonds per nm², for the two new faces together.", "The slab's two sides differ, so its energy and stress are their means, and any pair of numbers is in the order of the terminations.", "The slab is bare and stoichiometric. A learned potential (PET-OMat) chose its cut and starting positions, from which r²SCAN+rVV10 relaxed it, with its middle held. A reconstruction may have been missed, and no other thickness was tried.", "The values leave out spin–orbit coupling."], "caution": "The crystal's structure or ground state is in some doubt; see the notes after the results.", "structure": {"cell": {"a": 4.74, "c": 16.645}, "sites": [["Ca", "4c", 0, 0.5, 0], ["Ca", "4e", 0, 0, 0.1752], ["Sb", "4e", 0, 0, 0.3644]], "relaxed_in": "r²SCAN+rVV10", "starting_structure": "a calculated one from the Materials Project", "slab": {"atoms": 24, "thickness_A": 14.4, "surface_cell": {"a": 4.74, "b": 11.2, "gamma": 102.2}}}, "values": {"mean_surface_energy_J_per_m2": 0.91, "work_function_eV": [2.77, 2.35], "mean_tensile_surface_stress_averaged_over_directions_N_per_m": 0.3, "outer_atoms_move_out_from_slab_middle_A": [{"Ca": 0.31}, {"Ca": -0.67}]}, "ground_state": {"method": "r²SCAN+rVV10", "program": "dft", "energy_above_hull_meV_per_atom": 0, "magnetic_order": "none"}, "notes_on_the_results": {"notes": ["Another cut of this face gives 0.88 J/m².", "The remaining notes are on the crystal's structure and ground state.", "In r²SCAN+rVV10, a gap as narrow as this crystal's is often half the real one, or less."]}, "run_times": {"this_property": ["The learned potential PET-OMat, first guess at the structure, which DFT may not use (6 atoms): 12 s on 4 vCPUs (AMD EPYC).", "The learned potential PET-OMat, screening and relaxations of candidate slabs, 3 runs (at most 128 atoms): from 25 s (1 face) to 2.3 min (12 faces) on 16 vCPUs (AMD EPYC), summing to 3.3 min.", "r²SCAN+rVV10 relaxation in a fixed cell, 5 runs (cell with vacuum): from 13 s (12 atoms, 64 k-points, 4 steps) to 2.9 min (48 atoms, 16 k-points, 6 steps) on 16 vCPUs, summing to 7.3 min.", "r²SCAN+rVV10 single point, 8 runs: from 19 s (12 atoms, 144 k-points, cell with vacuum) to 2.3 min (48 atoms, 30 k-points, cell with vacuum) on 16 vCPUs, summing to 9.9 min.", "r²SCAN+rVV10 single point, 2 runs (6 atoms): 32 s (1,152 k-points) and 1.8 min (1,080 k-points) on 4 vCPUs.", "r²SCAN+rVV10 single point with band energies, 4 runs (cell with vacuum): from 24 s (12 atoms, 144 k-points, bands at 17 k-points) to 3.0 min (48 atoms, 30 k-points, bands at 14 k-points) on 16 vCPUs (Intel Xeon), summing to 7.1 min.", "Together these used 7.5 vCPU-hours.", "These runs were for 5 cuts of its faces together."]}}